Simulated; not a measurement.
{"formula": "Eu2IBr3", "space_group": "P6_3mc", "property": "band gap", "method": {"name": "HSE06, without phonons or spin–orbit coupling, but for the values that name the coupling", "program": "our DFT code", "known_error": "In our tests on three rock-salt chalcogenides of divalent europium, HSE06's gap was 1 to 1.5 eV narrower than the measured one, and we have no test on its other compounds."}, "notes": ["The least direct gap is taken within one spin.", "With divalent europium this gap depends on the code: VASP's is usually about 0.3 eV narrower than our DFT code's.", "That is with the moments along c, and is only an estimate, since a magnet's band edges may be other states in the two methods.", "The remaining notes are on the crystal's structure and ground state.", "r²SCAN can make the volume of a compound of divalent Eu 5% too small.", "r²SCAN puts europium's filled 4f states too high, so the real gap may be much wider than r²SCAN's.", "r²SCAN+rVV10 can choose the wrong magnetic order, or give one to a crystal that really has none."], "caution": "The crystal's structure or ground state is in some doubt; see the notes after the results.", "structure": {"cell": {"a": 4.516, "c": 25.201}, "sites": [["Eu", "2b", "1/3", "2/3", 0], ["Eu", "2b", "1/3", "2/3", 0.263], ["I", "2b", "1/3", "2/3", 0.5756], ["Br", "2a", 0, 0, 0.2022], ["Br", "2a", 0, 0, 0.4402], ["Br", "2b", "1/3", "2/3", 0.8248]], "relaxed_in": "r²SCAN+rVV10", "starting_structure": "a calculated one from the Open Quantum Materials Database"}, "values": {"band_gap_eV": 3.15, "gap_type": "indirect", "valence_top_at": "Γ", "conduction_bottom_at": "M", "least_direct_gap_eV": 3.25, "least_direct_gap_at": "M", "band_gap_with_spin_orbit_eV": 2.89}, "ground_state": {"method": "r²SCAN+rVV10", "program": "our DFT code", "energy_above_hull_meV_per_atom": 66, "band_gap_eV": 1.08, "band_gap_with_spin_orbit_eV": 0.83, "magnetic_order": "ferromagnetic", "kind_of_order_is_decided_in_this_method": false}, "notes_on_the_results": {"notes": ["Both edges belong to the majority spin.", "The gap with spin–orbit coupling is HSE06's, less the 0.26 eV that the coupling takes from the gap in r²SCAN+rVV10 on this structure.", "The remaining notes are on the crystal's structure and ground state.", "The magnetic order is undecided, since the lowest states are too close to rank with confidence.", "The gap depends on the order: in r²SCAN+rVV10 and on the same k-points, another state, with opposed spins and no net moment, has a gap that is 0.05 eV wider."]}, "run_times": {"this_property": ["Our DFT code, HSE06 single point with band energies (12 atoms, 25 k-points, bands at 6 k-points, spin-polarised): 2.2 min on 16 vCPUs (Intel Xeon)."]}}